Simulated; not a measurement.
{"formula": "Ba2BiSb2", "space_group": "Immm", "property": "surface energy and work function", "of": {"face": "(0 1 1)", "termination": "half a plane of Bi, with Ba at 1.70 Å beneath it as cut"}, "method": {"name": "r²SCAN+rVV10 on a slab", "program": "dft"}, "notes": ["The cut leaves half of one plane on each side, and a face that ends in a whole plane can have very different values.", "The cut breaks 6.6 Ba–Bi (3.69 Å), 6.6 Ba–Sb (3.62 Å) and 6.6 Bi–Sb (3.30 Å) bonds per nm², for the two new faces together.", "The slab is bare and stoichiometric. A learned potential (PET-OMat) chose its cut and starting positions, from which r²SCAN+rVV10 relaxed it.", "The values leave out spin–orbit coupling."], "caution": "Some of these results are doubtful; see the notes after them.", "structure": {"cell": {"a": 4.771, "b": 7.622, "c": 10.057}, "sites": [["Ba", "4i", 0, 0, 0.2796], ["Bi", "2b", 0, 0.5, 0.5], ["Sb", "4g", 0, 0.2982, 0]], "relaxed_in": "r²SCAN+rVV10", "starting_structure": "a measured one from the Crystallography Open Database", "slab": {"atoms": 30, "thickness_A": 18.2, "surface_cell": {"a": 6.75, "b": 9.54, "gamma": 69.3}}}, "values": {"surface_energy_J_per_m2": null, "work_function_eV": null}, "ground_state": {"method": "r²SCAN+rVV10", "program": "dft", "energy_above_hull_meV_per_atom": 0, "magnetic_order": "none"}, "notes_on_the_results": {"notes": ["More than 3.5 Å below the face, neighbouring atoms move 0.5 Å against each other as the slab relaxes, so it may no longer be a piece of this crystal. So its figures are unreliable, and none is given as a value."], "on_the_method": {"known_error": "None applies, since it gives no value."}}, "run_times": {"this_property": ["The learned potential PET-OMat, first guess at the structure, which DFT may not use (5 atoms): 12 s on 4 vCPUs (AMD EPYC).", "The learned potential PET-OMat, screening and relaxations of candidate slabs, 4 runs (at most 112 atoms): from 27 s (1 face) to 1.9 min (12 faces) on 16 vCPUs, summing to 3.6 min.", "r²SCAN+rVV10 relaxation in a fixed cell, 6 runs (cell with vacuum): from 27 s (15 atoms, 64 k-points, 5 steps) to 2.2 min (40 atoms, 18 k-points, 10 steps) on 16 vCPUs (AMD EPYC), summing to 7.9 min.", "r²SCAN+rVV10 single point, 12 runs: from 17 s (5 atoms, 1,296 k-points) to 1.9 min (40 atoms, 45 k-points, cell with vacuum) on 16 vCPUs (AMD EPYC), summing to 11 min.", "Together these used 6.1 vCPU-hours.", "These runs were for 6 cuts of its faces together."]}}